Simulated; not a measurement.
{"formula": "SrYAu2Ga4", "space_group": "Amm2", "property": "orbital make-up of the electronic states", "method": {"name": "r²SCAN, with Löwdin's projections of the states", "program": "our DFT code", "known_error": "In our tests on 61 crystals, our DFT code and VASP agreed within 0.05 eV on a centre and 1 point on a share nine times in ten, but another choice of orbitals often changes a share by 10 to 60% of itself, and typically moves a centre by 0.1 eV, or by 0.3 for an early metal's d and 0.7 for a metal's p."}, "notes": ["Our DFT code projects the states on free atoms' orbitals, made orthogonal by Löwdin's method, and our own script averages over energy, so counts and shares are approximate.", "A shell's centre is the mean energy of the middle 80% of its filled states, over all its element's atoms, and its marks are the means around their 10% and 90% points. Its count includes its share of the bonds, so a formally empty shell has one too.", "Energies are from the Fermi level, and states are counted down to −12 eV, or −17 for Y 4d, Ga 4s and Ga 4p. A shell may have gaps between its marks, so its centre is a mean and needn't be a level. Weight in a distant band can pull a mark far out, and the centre too.", "Densities of states are of both spins, and are converged to about 5%, except beside narrow peaks and in dips. Those at the Fermi level are averaged over about 0.1 eV, so beside a steep edge they take in its tail.", "The rest of the states lies in shells that aren't named, such as most elements' outer s, or in no orbital, as between the atoms. Most metals' empty p shells aren't projected on, so their neighbours' counts and shares take in part of that weight.", "The empty d shell of Sr is projected on for the shares, and not for the counts.", "The d shells of Sr and Y are wide enough to take in part of the neighbours' states, so their weight in the filled states and at the Fermi level can be too high.", "These states are calculated without spin–orbit coupling, which would split Au 5d."], "structure": {"cell": {"a": 6.706, "b": 4.576, "c": 10.45}, "sites": [["Sr", "2a", 0, 0, 0], ["Y", "2b", 0.5, 0, 0.1888], ["Au", "2a", 0, 0, 0.2926], ["Au", "2b", 0.5, 0, 0.8922], ["Ga", "4c", 0.199, 0, 0.7124], ["Ga", "4c", 0.3084, 0, 0.4679]], "relaxed_in": "r²SCAN", "starting_structure": "a calculated one from the Open Quantum Materials Database"}, "values": {"filled_shells": {"Y 4d": {"electrons_per_atom": 2.1, "centre_eV": -2.71, "lower_mark_eV": -7.2, "upper_mark_eV": -0.4}, "Au 5d": {"electrons_per_atom": 9.5, "centre_eV": -5.26, "lower_mark_eV": -6.2, "upper_mark_eV": -4.0}, "Ga 4s": {"electrons_per_atom": 1.2, "centre_eV": -6.62, "lower_mark_eV": -9.3, "upper_mark_eV": -2.1}, "Ga 4p": {"electrons_per_atom": 2.4, "centre_eV": -3.11, "lower_mark_eV": -7.3, "upper_mark_eV": -0.7}}, "states_at_the_fermi_level_per_eV_per_atom": 0.22, "mean_states_per_eV_per_atom_in_ranges_from_the_fermi_level": {"−1.5 to 0 eV": 0.42, "−0.3 to 0 eV": 0.24, "0 to 0.3 eV": 0.24, "0 to 1.5 eV": 0.34}, "shares_at_the_fermi_level_percent": {"Ga 4p": 39, "Y 4d": 27, "Sr 4d": 14, "Ga 4s": 7, "Au 5d": 6, "the rest": 8}, "states_at_the_fermi_level_per_eV_per_atom_of_its_element": {"Sr 4d": 0.24, "Y 4d": 0.48, "Au 5d": 0.058, "Ga 4s": 0.031, "Ga 4p": 0.17}}, "ground_state": {"method": "r²SCAN", "program": "our DFT code", "energy_above_hull_meV_per_atom": 74, "magnetic_order": "none"}, "notes_on_the_results": {"notes": ["Within 1.5 eV of the Fermi level the density of states, per eV and atom and averaged over about 0.1 eV, is highest (0.62) at the lower end of that range. Within 1.5 eV of the Fermi level it is lowest (0.22) at the Fermi level."]}, "run_times": {"this_property": ["Our DFT code, r²SCAN single point with density of states, 2 runs (8 atoms, 486 k-points, 2,560-point k-mesh for the density of states): 50 to 75 s each on 16 vCPUs.", "Of these, the runs added for the analysis of the shells (methods run: r²SCAN) used 20 vCPU-minutes.", "Of these, the runs added for the analysis of the Fermi level (methods run: r²SCAN) used 13 vCPU-minutes.", "A calculation may also rest on runs that weren't added for it."]}}